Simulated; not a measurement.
{"material": "amorphous Sn₅₅Si₂₈In₁₇ oxide", "nominal_atomic_percent": {"In": 5.83, "O": 65.69, "Si": 9.61, "Sn": 18.87}, "how_its_cells_were_made": "The learned potential PET-MAD-S 1.6 cooled 6 melts of about 101 atoms (starting temperature 3200 to 3900 K) at 71 to 87 K/ps, with its pressure corrected to DFT's, to 45% of their starting temperature, and then to 300 K in a few ps. VASP, in r²SCAN+rVV10 without spin, then relaxed each glass's atoms and volume at 0 K. Springs kept the hot anions from pairing. So fast a quench leaves more disorder than a real glass has, and the composition may really crystallise or unmix.", "cell": "Number 3 of 6. One cell's values scatter about the glass's.", "atoms_in_the_cell": {"In": 6, "O": 67, "Si": 10, "Sn": 19}, "structure": {"method": "A learned potential's quench, last relaxed in r²SCAN+rVV10 by our DFT code.", "cubic_cell_side_angstrom": 10.84, "positions_angstrom": {"In": [[9.17, 0.85, 10.78], [9.5, 6.23, 0.15], [0.46, 3.07, 4.76], [6.89, 0.56, 2.85], [5.18, 8.68, 5.31], [6.92, 9.0, 8.3]], "O": [[1.46, 4.88, 5.45], [7.24, 9.3, 2.39], [1.5, 9.55, 2.44], [2.37, 6.98, 1.37], [1.44, 3.99, 9.25], [9.61, 7.55, 9.09], [9.74, 4.98, 9.35], [0.52, 9.6, 8.25], [4.96, 7.58, 3.32], [5.83, 2.23, 4.13], [6.24, 2.19, 10.27], [1.72, 10.64, 10.54], [10.57, 2.68, 0.25], [10.63, 7.42, 1.46], [9.8, 9.68, 10.27], [5.52, 0.44, 1.23], [8.61, 2.39, 9.31], [3.23, 9.06, 8.55], [5.42, 8.02, 9.46], [7.97, 1.7, 6.34], [8.76, 9.63, 7.72], [6.79, 5.36, 5.52], [4.95, 7.09, 6.64], [8.03, 1.75, 1.55], [4.56, 0.2, 9.86], [9.1, 4.46, 1.44], [5.73, 4.99, 8.1], [7.24, 10.57, 10.01], [5.59, 2.06, 7.61], [5.69, 10.14, 7.17], [8.23, 4.15, 7.33], [7.93, 7.06, 3.22], [5.31, 3.25, 1.43], [1.86, 8.04, 6.01], [2.26, 0.87, 8.1], [9.1, 3.59, 4.82], [5.01, 6.58, 0.67], [3.28, 1.12, 2.73], [10.42, 2.89, 6.89], [9.37, 6.32, 5.73], [10.26, 10.68, 1.56], [1.44, 7.98, 10.08], [0.85, 0.74, 4.71], [4.03, 0.73, 6.06], [6.85, 4.62, 2.86], [7.58, 7.03, 0.29], [3.32, 4.26, 2.22], [7.35, 6.76, 7.93], [4.19, 4.71, 5.02], [10.73, 1.08, 9.11], [0.72, 4.98, 1.27], [0.08, 2.78, 2.81], [0.42, 6.43, 7.38], [6.22, 10.5, 4.59], [10.52, 5.77, 3.49], [1.73, 6.92, 3.58], [3.45, 9.53, 4.37], [7.12, 4.54, 10.24], [3.21, 4.18, 7.4], [7.19, 8.26, 5.75], [2.98, 6.32, 8.93], [8.78, 0.0, 3.97], [2.53, 2.68, 5.16], [3.04, 2.21, 0.32], [3.77, 9.19, 1.06], [3.88, 4.38, 10.2], [10.24, 8.63, 4.36]], "Si": [[10.59, 3.66, 1.53], [3.78, 3.55, 0.8], [8.88, 3.0, 6.34], [2.84, 4.65, 8.92], [0.88, 6.33, 2.24], [1.18, 0.15, 9.01], [6.15, 6.05, 6.82], [9.83, 9.13, 8.76], [6.01, 0.62, 10.52], [2.9, 4.15, 5.81]], "Sn": [[8.21, 8.9, 4.25], [6.09, 1.16, 5.89], [0.5, 6.79, 5.21], [6.16, 6.22, 9.81], [4.96, 3.9, 3.41], [3.42, 0.37, 0.91], [9.3, 6.05, 7.71], [6.43, 7.54, 1.91], [10.53, 3.11, 9.06], [1.79, 7.8, 7.96], [0.53, 9.18, 0.67], [10.69, 10.43, 3.48], [3.47, 7.72, 10.49], [7.28, 3.52, 1.11], [4.01, 0.0, 7.96], [8.36, 5.38, 4.18], [3.09, 8.25, 2.85], [6.86, 3.19, 8.63], [2.84, 0.65, 4.54]]}}, "density": {"method": "The volume that VASP's r²SCAN+rVV10 gave after the learned potential's quench.", "known_error": "It was 4% from the measured density (root mean square) in 45 oxide glasses and dense films.", "g_per_cm3": 5.6}, "thermal_conductivity": {"method": "Calculated by the harmonic theory of Allen and Feldman, in r²SCAN+rVV10 without spin, by our plane-wave PAW DFT code. That relaxed the cell's atoms again at its volume, to 0.003 eV/Å, and found its force constants by perturbation theory, at 500 eV and Γ. They were interpolated to 4×4×4 wavevectors, with the long-ranged forces of the Born charges. A mode's diffusivity sums its couplings to the others by the heat flux, and we gave that sum's delta function a Gaussian's standard deviation of 1.2 meV, which is four spacings of the lower half of the modes. The modes have Bose–Einstein statistics, and the structure is frozen at every temperature. Anharmonicity, the long free paths of sound waves, any electrons' heat and a film's interfaces are left out.", "known_error": "It usually reads low, and it failed its check on films. For about 55 bulk oxide glasses at room temperature, it gave a median 0.8 of the measured value, and 0.65 to 1.1 for eight in ten. About a quarter of those were measured as diffusivities, which we multiplied by our own heat capacities. For 19 oxide and nitride films the median was 0.8 too, but that range was 0.5 to 1.6, and it predicted the changes between one laboratory's films no better than assuming none. In–Zn and In–Ga–Zn oxides read 0.45 to 0.75, and no oxide of Hf or Zr could be checked. Other temperatures are nearly unchecked, and the cold values can be much lower still, as Si₃N₄'s was at 100 K.", "at_300_k_w_per_m_k": 0.684, "along_x_y_and_z_at_300_k_w_per_m_k": [0.664, 0.645, 0.742], "by_temperature_w_per_m_k": {"100 K": 0.379, "150 K": 0.502, "200 K": 0.585, "250 K": 0.643, "300 K": 0.684, "400 K": 0.735, "500 K": 0.764, "600 K": 0.782}}, "dielectric_response": {"method": "Perturbation theory in r²SCAN+rVV10 by our DFT code, on a shifted 2×2×2 mesh, with the ions' part from the harmonic modes at Γ. One soft mode can dominate that part in a cell.", "known_error": "These weren't themselves checked against measurements. In 356 oxide cells both constants were a median 2% above those of a method in VASP, whose static constant erred by about 25% against measured oxides. That one was 1.6 to 1.8 times too high for five of nine films with much La or Zr, and only 0.4 to 0.6 of the four highest measured constants, those of Nb₂O₅, SrTa₂O₆, LaLuO₃ and a bismuth borate.", "electronic_dielectric_constant": 3.74, "static_dielectric_constant": 13.7, "mean_born_charges_e": {"In": 3.4, "O": -1.95, "Si": 3.4, "Sn": 4.03}}, "run_times": ["r²SCAN+rVV10 relaxation, perturbation theory with a field and Allen–Feldman sums in our DFT code (102 atoms): 602 s on 16 vCPUs (AMD EPYC)."]}